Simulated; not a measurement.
{"material": "amorphous Si₆₅B₂₆Al₉ oxide", "family": "silicate glasses and oxynitrides", "design": {"base": "Si", "second": "B", "second_percent": 26, "third": "Al", "third_percent": 9, "fourth": null, "fourth_percent": 0, "nitrogen": 0}, "nominal_atomic_percent": {"Al": 3.19, "B": 9.2, "O": 64.6, "Si": 23.01}, "method": "One cell of this glass, which learned potentials quenched from the melt and DFT then relaxed. One cell's values scatter about the glass's. Springs kept the hot anions from pairing. So fast a quench leaves more disorder than a real glass has, and the composition may really crystallise or unmix. VASP then calculated the cells in r²SCAN+rVV10 at one k-point, without spin. A cell counts as relaxed if no force is over 0.15 eV/Å. A learned potential proposes how the ions follow a strain or a field, and directions in which it slides are pinned. That can leave one cell's modulus a fifth too high. The moduli are Voigt's averages, an upper bound. Neighbours are counted within 1.32 times the cation's usual distance to its three nearest anions, and their means are over the cations. The mean bond length averages each kind of bond's median. The formation energy is from the elements' crystals and molecules, whose runs had their own cutoff and k-meshes, with no correction. The electrons' responses are plain r²SCAN's. The spectrum is of independent electrons on a finer mesh, with the empty bands raised by HSE06's shift. Tauc's line is fitted where α is 30,000 to 200,000 per cm, and no gap is given where it ends well below the cells' lowest transitions. The index is at 633 nm, from ε∞ in a finite field, with that spectrum's dispersion.", "check_against_measurements": {"summary": "Against measurements on dense films and bulk glasses of oxides and oxynitrides, this method's mean error, and its root-mean-square error in a change, were: density 1% low and 5% (45 cases); Young's modulus 18% low and 21% (29 cases); index 1% high and 3% (34 cases); dielectric constant κ 3% low and 37% (76 cases); Tauc gap 13% low and 23% (31 cases, and 1 with no value). Over amorphous materials of all sorts, they were 1% high and 2% for 50 bond lengths, and 1% high and 13% for 53 coordination numbers. No formation energy or thermal conductivity was compared.", "properties": {"density": {"bar": "met", "least_change_taken_as_resolved": "12%"}, "Young's modulus": {"bar": "missed, with an error in a change of 21% (23% among films), against a bar of 11% and 64% for predicting no change", "least_change_taken_as_resolved": "26%"}, "refractive index": {"bar": "missed, with an error in a change of 4.1% among films, against a bar of 3.5% and 19% for predicting no change", "least_change_taken_as_resolved": "7%"}, "dielectric constant κ": {"bar": "missed, with an error in a change of 37% (45% among films), against a bar of 15% and 90% for predicting no change", "least_change_taken_as_resolved": "57%"}, "Tauc gap": {"bar": "missed, with an error in a change of 23%, against a bar of 9% and 39% for predicting no change", "least_change_taken_as_resolved": "26%"}, "mean bond length": {"bar": "missed, with an error in a change of 2.7% among films, against a bar of 2% and 22% for predicting no change", "least_change_taken_as_resolved": "4%"}, "mean coordination number": {"bar": "missed, with an error in a change of 13% (15% among films), against a bar of 10% and 69% for predicting no change", "least_change_taken_as_resolved": "17%"}}}, "atoms_in_the_cell": {"Al": 3, "B": 9, "O": 64, "Si": 23}, "density_g_per_cm3": 2.194, "youngs_modulus_gpa": 56.694, "mean_coordination": 3.714, "mean_bond_length_angstrom": 1.58, "formation_energy_ev_per_atom": -2.873, "bulk_modulus_gpa": 33.593, "shear_modulus_gpa": 23.26, "failures": [], "structure_from_the_learned_potential": {"cubic_cell_side_angstrom": 11.221, "positions_angstrom": {"Al": [[1.433, 2.447, 5.262], [0.003, 7.582, 6.15], [7.688, 8.425, 1.81]], "B": [[5.935, 8.03, 7.499], [7.731, 3.331, 2.01], [11.03, 8.954, 8.293], [2.978, 4.442, 9.128], [9.284, 4.083, 7.367], [7.891, 5.569, 0.786], [10.569, 5.673, 8.259], [9.388, 2.062, 3.178], [9.017, 7.606, 4.369]], "O": [[9.322, 5.407, 7.759], [3.577, 6.95, 4.392], [1.968, 4.288, 8.233], [4.693, 7.402, 11.036], [3.318, 8.716, 6.265], [4.557, 11.106, 6.259], [6.748, 2.44, 2.337], [7.18, 7.781, 8.058], [2.753, 8.232, 9.481], [9.027, 3.042, 2.249], [10.359, 3.359, 7.76], [8.446, 7.786, 3.271], [9.044, 2.253, 4.482], [5.96, 8.537, 1.949], [10.115, 1.003, 2.766], [2.38, 10.618, 10.705], [9.906, 0.351, 10.913], [2.865, 10.432, 8.168], [5.804, 2.175, 10.098], [3.487, 3.302, 9.623], [0.522, 1.565, 6.517], [2.699, 4.43, 1.476], [0.471, 9.526, 9.341], [0.323, 8.988, 7.063], [4.567, 3.67, 3.161], [0.321, 6.119, 7.271], [0.204, 4.977, 0.811], [6.557, 3.184, 4.81], [2.385, 8.675, 2.797], [0.562, 1.769, 0.851], [9.578, 7.411, 5.471], [7.198, 6.81, 0.857], [3.752, 10.58, 1.652], [8.985, 5.525, 0.013], [1.465, 6.258, 2.757], [4.996, 10.907, 10.446], [5.37, 7.151, 6.58], [8.269, 9.605, 9.85], [9.476, 0.925, 7.896], [7.38, 4.573, 1.528], [9.845, 8.203, 8.452], [10.055, 3.139, 10.674], [10.949, 5.485, 9.536], [3.062, 10.799, 4.194], [1.201, 10.977, 2.365], [8.25, 3.63, 6.637], [2.132, 6.714, 0.275], [5.285, 9.178, 7.87], [1.305, 4.182, 5.657], [6.909, 0.438, 8.62], [4.818, 6.043, 2.035], [4.981, 3.956, 0.51], [0.339, 1.573, 9.288], [7.371, 0.379, 0.015], [3.679, 1.619, 0.357], [3.472, 5.665, 9.503], [1.043, 7.545, 4.844], [1.047, 2.177, 3.554], [5.112, 1.158, 3.972], [3.084, 1.95, 5.462], [2.916, 6.125, 6.73], [8.709, 9.603, 1.156], [7.481, 1.105, 6.184], [8.268, 9.96, 7.209]], "Si": [[7.843, 2.534, 5.527], [8.349, 8.863, 8.416], [5.693, 2.592, 3.574], [2.095, 9.724, 9.4], [8.039, 0.326, 7.476], [1.689, 5.1, 6.872], [2.6, 10.269, 2.757], [10.842, 1.676, 10.755], [4.267, 4.523, 1.841], [8.637, 10.591, 11.11], [3.25, 7.001, 10.373], [6.276, 0.634, 10.079], [2.136, 7.374, 3.71], [5.518, 7.205, 1.181], [3.832, 7.218, 5.973], [1.598, 5.594, 1.318], [10.863, 1.791, 7.81], [0.49, 1.213, 2.407], [3.92, 0.696, 4.994], [3.992, 9.893, 7.144], [10.353, 4.713, 10.864], [3.709, 0.004, 0.182], [4.474, 2.775, 10.768]]}}, "structure_relaxed_by_dft": {"cubic_cell_side_angstrom": 11.183, "positions_angstrom": {"Al": [[1.468, 2.458, 5.234], [11.177, 7.577, 6.129], [7.621, 8.408, 1.811]], "B": [[5.917, 7.987, 7.517], [7.699, 3.329, 1.991], [10.993, 8.928, 8.275], [2.937, 4.406, 9.086], [9.228, 4.053, 7.365], [7.83, 5.56, 0.766], [10.506, 5.678, 8.242], [9.389, 2.113, 3.177], [8.945, 7.575, 4.354]], "O": [[9.262, 5.378, 7.751], [3.593, 6.921, 4.386], [1.919, 4.263, 8.193], [4.642, 7.392, 10.981], [3.314, 8.691, 6.259], [4.569, 11.066, 6.242], [6.734, 2.413, 2.312], [7.149, 7.726, 8.099], [2.707, 8.196, 9.418], [9.002, 3.068, 2.237], [10.324, 3.339, 7.724], [8.343, 7.713, 3.266], [9.046, 2.317, 4.481], [5.893, 8.524, 1.947], [10.124, 1.052, 2.77], [2.388, 10.572, 10.692], [9.905, 0.353, 10.899], [2.859, 10.424, 8.151], [5.793, 2.171, 10.031], [3.456, 3.261, 9.565], [0.549, 1.567, 6.463], [2.668, 4.392, 1.438], [0.458, 9.518, 9.323], [0.304, 8.99, 7.036], [4.548, 3.637, 3.125], [0.293, 6.109, 7.239], [0.161, 4.972, 0.838], [6.522, 3.144, 4.791], [2.38, 8.64, 2.791], [0.602, 1.796, 0.833], [9.537, 7.409, 5.441], [7.135, 6.803, 0.836], [3.768, 10.542, 1.669], [8.923, 5.512, 11.174], [1.481, 6.213, 2.771], [5.003, 10.861, 10.406], [5.355, 7.111, 6.594], [8.28, 9.575, 9.831], [9.481, 0.886, 7.841], [7.326, 4.567, 1.517], [9.828, 8.126, 8.44], [10.016, 3.127, 10.628], [10.904, 5.479, 9.511], [3.024, 10.768, 4.205], [1.211, 10.95, 2.337], [8.18, 3.571, 6.667], [2.089, 6.695, 0.276], [5.274, 9.147, 7.877], [1.298, 4.188, 5.608], [6.916, 0.428, 8.569], [4.757, 6.028, 2.018], [4.963, 3.958, 0.476], [0.362, 1.564, 9.242], [7.372, 0.403, 0.002], [3.699, 1.611, 0.37], [3.422, 5.628, 9.476], [1.065, 7.511, 4.855], [1.11, 2.193, 3.527], [5.1, 1.114, 3.927], [3.124, 1.973, 5.448], [2.894, 6.111, 6.727], [8.668, 9.58, 1.184], [7.493, 1.043, 6.112], [8.258, 9.874, 7.186]], "Si": [[7.816, 2.509, 5.513], [8.333, 8.798, 8.414], [5.671, 2.556, 3.542], [2.082, 9.703, 9.375], [8.043, 0.285, 7.425], [1.657, 5.095, 6.841], [2.598, 10.234, 2.755], [10.83, 1.68, 10.71], [4.236, 4.499, 1.81], [8.63, 10.564, 11.092], [3.201, 6.973, 10.326], [6.277, 0.633, 10.024], [2.146, 7.34, 3.711], [5.457, 7.195, 1.168], [3.827, 7.187, 5.973], [1.572, 5.568, 1.32], [10.852, 1.779, 7.762], [0.53, 1.238, 2.386], [3.921, 0.689, 4.98], [3.991, 9.867, 7.139], [10.298, 4.705, 10.831], [3.725, 11.179, 0.194], [4.462, 2.763, 10.705]]}}, "run_times": ["melt and quench on the learned potential PET-MAD-S 1.6, 3 runs (96 to 99 atoms): 4,302 to 4,631 s each on 4 vCPUs (AMD EPYC).", "r²SCAN+rVV10 relaxation in VASP, 6 runs (96 to 104 atoms): 193 to 416 s each on 16 vCPUs (AMD EPYC, Intel Xeon).", "r²SCAN response to a field in VASP, 3 runs (96 to 99 atoms): 882 to 1,678 s each on 16 vCPUs (AMD EPYC, Intel Xeon).", "r²SCAN response to a field in VASP (again, by damped steps, as the Born charges had missed their sum rule), 2 runs (99 atoms): 2,068 to 2,974 s each on 16 vCPUs (AMD EPYC).", "r²SCAN+rVV10 force constants in VASP, 3 runs (96 to 99 atoms): 407 to 642 s each on 16 vCPUs (AMD EPYC, Intel Xeon).", "r²SCAN+rVV10 elastic constants in VASP, 5 runs (96 to 104 atoms): 590 to 796 s each on 16 vCPUs (AMD EPYC, Intel Xeon).", "HSE06 levels in VASP, 3 runs (96 to 99 atoms): 115 to 155 s each on 16 vCPUs (AMD EPYC, Intel Xeon).", "r²SCAN optical spectrum in VASP, 3 runs (96 to 99 atoms): 369 to 437 s each on 16 vCPUs (Intel Xeon).", "melt and quench on the learned potential PET-MAD-S 1.6 (with VASP's single points, to correct its pressure), 3 runs (99 to 104 atoms): 7,311 to 9,169 s each on 4 vCPUs (AMD EPYC)."]}